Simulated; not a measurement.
{"formula": "LaY3Se6", "space_group": "P2_1/m", "property": "surface energy and band edges", "of": {"face": "(3 0 -1)", "termination": "Se, with 2 Se at 0.17 Å beneath it as cut"}, "method": {"name": "r²SCAN+rVV10 on a slab, with HSE06 for the band edges that are marked so", "program": "dft", "known_error": "In our tests on ten faces, ionisation energies were on average 0.4 eV off in HSE06 and 0.8 in r²SCAN, and up to 1.1 and 1.7 too low (MgO), and seven faces' affinities 0.3 and 0.4 eV off on average, and up to 0.9 and 1.2; the surface energy is untested."}, "notes": ["The band edges are the crystal's own, and leave out the face's states in the gap.", "The cut breaks 7.2 Y–Se (2.82 to 3.04 Å) and 4.3 La–Se (3.13 to 3.18 Å) bonds per nm², for the two new faces together.", "The slab is bare and stoichiometric. A learned potential (PET-OMat) chose its cut and starting positions, from which r²SCAN+rVV10 relaxed it, with its middle held. A reconstruction may have been missed."], "caution": "Some of these results are doubtful; see the notes after them.", "structure": {"cell": {"a": 11.585, "b": 4.147, "c": 11.878, "beta": 109.15}, "sites": [["La", "2e", 0.0496, 0.25, 0.196], ["Y", "2e", 0.1597, 0.25, 0.5868], ["Y", "2e", 0.4422, 0.25, 0.3339], ["Y", "2e", 0.6799, 0.25, 1], ["Se", "2e", 0.1195, 0.25, 0.9646], ["Se", "2e", 0.3917, 0.25, 0.5567], ["Se", "2e", 0.4813, 0.25, 0.1141], ["Se", "2e", 0.7342, 0.25, 0.7712], ["Se", "2e", 0.8024, 0.25, 0.2501], ["Se", "2e", 0.9163, 0.25, 0.5931]], "relaxed_in": "r²SCAN+rVV10", "starting_structure": "a calculated one from the Alexandria database", "slab": {"atoms": 100, "thickness_A": 19.3, "surface_cell": {"a": 4.15, "b": 33.66, "gamma": 90.0}}}, "values": {"surface_energy_J_per_m2": 0.7, "ionisation_energy_eV": 5.96, "electron_affinity_eV": 4.91, "ionisation_energy_hse06_eV": 6.2, "electron_affinity_hse06_eV": 4.79, "gap_at_face_eV": 0.46, "filled_surface_states_above_valence_top_eV": 0.37, "empty_surface_states_below_conduction_bottom_eV": 0.22, "tensile_surface_stress_averaged_over_directions_N_per_m": 1.1, "outer_atoms_move_out_from_slab_middle_A": {"Se": -0.1}}, "ground_state": {"method": "r²SCAN+rVV10", "program": "dft", "energy_above_hull_meV_per_atom": 0, "magnetic_order": "none"}, "notes_on_the_results": {"notes": ["The surface stress isn't converged with thickness: a thinner slab gives 1.3 N/m.", "The remaining notes are on the crystal's structure and ground state.", "At its size, the gap in r²SCAN+rVV10 is typically 20 to 40% too narrow, by our tests, and can be under half the real one."]}, "run_times": {"this_property": ["The learned potential PET-OMat, first guess at the structure, which DFT may not use (20 atoms): 10 s on 4 vCPUs (Intel Xeon).", "The learned potential PET-OMat, screening and relaxations of candidate slabs, 3 runs (at most 128 atoms): from 32 s (1 face) to 5.1 min (13 faces) on 16 vCPUs, summing to 6.2 min.", "r²SCAN+rVV10 relaxation in a fixed cell, 8 runs (cell with vacuum): from 22 s (40 atoms, 8 k-points, 5 steps) to 1.9 min (40 atoms, 8 k-points, 6 steps) on 16 vCPUs, summing to 8.1 min.", "r²SCAN+rVV10 single point, 9 runs: from 9 s (20 atoms, 35 k-points) to 2.6 min (100 atoms, 7 k-points, cell with vacuum) on 16 vCPUs (Intel Xeon), summing to 6.8 min.", "r²SCAN+rVV10 single point, 8 runs (20 atoms): from 26 s (6 k-points, cell with vacuum) to 71 s (10 k-points, cell with vacuum) on 4 vCPUs (Intel Xeon), summing to 5.3 min.", "r²SCAN+rVV10 single point with band energies, 5 runs: from 12 s (20 atoms, 36 k-points, bands at 1 k-point) to 5.8 min (100 atoms, 7 k-points, bands at 15 k-points, cell with vacuum) on 16 vCPUs (Intel Xeon), summing to 10 min.", "r²SCAN+rVV10 single point with band energies (20 atoms, 18 k-points, bands at 1 k-point): 22 s on 4 vCPUs (Intel Xeon).", "HSE06 single point (20 atoms, 36 k-points): 64 s on 32 vCPUs (Intel Xeon).", "HSE06 single point, 4 runs (cell with vacuum): from 49 s (20 atoms, 6 k-points) to 6.2 min (60 atoms, 4 k-points) on 16 vCPUs (Intel Xeon), summing to 10 min.", "Together these used 12 vCPU-hours.", "These runs were for 4 cuts of its faces together."]}}